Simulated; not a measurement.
{"formula": "Sr4Al6O12S", "space_group": "I-43m", "property": "surface energy and band edges", "of": {"face": "(2 1 1)", "terminations": ["2 O, with O at 0.72 Å beneath it as cut", "2 Al, with O at 0.19 Å beneath it as cut"]}, "method": {"name": "r²SCAN on a slab", "program": "dft"}, "notes": ["The cut breaks 7.6 Sr–O (2.47 to 3.07 Å), 3.8 Al–O (1.75 Å) and 0.9 Sr–S (2.97 Å) bonds per nm², for the two new faces together.", "The slab's two sides differ, so its energy and stress are their means, and any pair of numbers is in the order of the terminations.", "The slab is bare and stoichiometric. A learned potential (PET-OMat) chose its cut.", "The remaining notes are on the crystal's structure and ground state.", "The gap in r²SCAN is typically 20 to 30% too narrow, by our tests."], "caution": "Some of these results are doubtful; see the notes after them.", "structure": {"cell": {"a": 9.273}, "sites": [["Sr", "8c", 0.1848, 0.1848, 0.1848], ["Al", "12d", 0.25, 0.5, 0], ["O", "24g", 0.1521, 0.1521, 0.4474], ["S", "2a", 0, 0, 0]], "relaxed_in": "r²SCAN", "starting_structure": "a calculated one from the Materials Project", "slab": {"atoms": 115, "thickness_A": 18.9, "surface_cell": {"a": 8.03, "b": 13.11, "gamma": 90.0}}}, "values": {"mean_surface_energy_J_per_m2": null, "ionisation_energy_eV": null, "electron_affinity_eV": null}, "ground_state": {"method": "r²SCAN", "program": "dft", "energy_above_hull_meV_per_atom": 9, "magnetic_order": "none"}, "notes_on_the_results": {"notes": ["As cut, the slab has an electric field inside, from a polar cut or from charge that passes between its sides, and it wasn't relaxed. Another termination of this face needn't have one. Such a field tilts a slab's levels, and makes its energy depend on its thickness. So its figures are unreliable, and none is given as a value."], "on_the_method": {"known_error": "None applies, since it gives no value."}}, "run_times": {"this_property": ["The learned potential PET-OMat, first guess at the structure, which DFT may not use (23 atoms): 11 s on 4 vCPUs (AMD EPYC).", "The learned potential PET-OMat, screening and relaxations of candidate slabs, 6 runs: from 83 s (at most 128 atoms, 1 face) to 7.5 min (at most 200 atoms, 1 face) on 16 vCPUs, summing to 19 min.", "r²SCAN single point, 22 runs: from 11 s (23 atoms, 36 k-points) to 9.5 min (138 atoms, 24 k-points, cell with vacuum) on 16 vCPUs (AMD EPYC), summing to 54 min.", "r²SCAN single point, 3 runs (23 atoms): from 18 s to 37 s (both of those: 54 k-points) on 4 vCPUs (AMD EPYC), summing to 79 s.", "r²SCAN relaxation in a fixed cell (69 atoms, 4 k-points, cell with vacuum, 21 steps): 2.5 min on 16 vCPUs (AMD EPYC).", "r²SCAN single point with band energies (23 atoms, 3×3×3 k-mesh, bands at 1 k-point): 12 s on 4 vCPUs (AMD EPYC).", "HSE06 single point with band energies (23 atoms, 3×3×3 k-mesh, bands at 1 k-point): 35 s on 16 vCPUs (AMD EPYC).", "Together these used 20 vCPU-hours.", "These runs were for 8 cuts of its faces together."]}}